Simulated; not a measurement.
{"formula": "LuFe4Al8", "space_group": "I4/mmm", "property": "magnetic moments under pressure", "method": {"name": "r²SCAN, from cells of slightly less and more volume with the shape and atoms relaxed, at 0 K", "program": "dft", "known_error": "In our tests of r²SCAN on three strongly magnetic metals, the net moment's fall with pressure was within 12% of the measured one in two of them, but three times too small in YFe₂, and in 29 crystals whose d ln m/d ln V was 1 or more, another meta-GGA found no magnetic order in half, and typically differed by a factor of two in the rest."}, "notes": ["The remaining notes are on the crystal's structure and ground state.", "r²SCAN can give a metal moments that are too large, or that the real one lacks, and can choose the wrong order."], "values": {"log_moment_slope_with_log_volume": 1.58, "hydrostatic_bulk_modulus_GPa": 120}, "structure": {"cell": {"a": 8.656, "c": 4.982}, "sites": [["Lu", "2a", 0, 0, 0], ["Fe", "8f", 0.25, 0.25, 0.25], ["Al", "8i", 0.3401, 0, 0], ["Al", "8j", 0.2797, 0.5, 0]], "relaxed_in": "r²SCAN", "starting_structure": "a measured one from the Crystallography Open Database"}, "ground_state": {"method": "r²SCAN", "program": "dft", "energy_above_hull_meV_per_atom": 0, "magnetic_order": "ferromagnetic"}, "notes_on_the_results": {"notes": ["With 2% less and more volume (steps of 0.02 in ln V), and the shape and atoms relaxed, in the same magnetic order, the pressure changes by +2.52 and −2.29 GPa, which is a bulk modulus of 120 GPa. Each 1% of volume changes a by 0.33% and c by 0.35%.", "The integral of the spin density's size, which is 0.73 μB per atom, changes by −3.08% when squeezed and by +3.22% when stretched, so d ln m/d ln V is 1.58. The net moment changes by −0.215 and +0.227 μB per formula unit."]}, "run_times": {"this_property": ["r²SCAN relaxation in a fixed cell, 5 runs (13 atoms, 500 k-points, spin-polarised): from 18 s (1 step) to 33 s (4 steps) on 16 vCPUs (AMD EPYC), summing to 2.2 min."]}}